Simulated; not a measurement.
{"material": "amorphous B₀.₈Ca₀.₂O₁.₄ on 4H-SiC", "family": "amorphous insulators on GaN and silicon carbide", "design": {"channel": "4H-SiC", "host": "B", "guest": "Ca", "share": 0.2, "nitrogen": 0}, "what": "one periodic stack of amorphous B₀.₈Ca₀.₂O₁.₄ and 4H-SiC(0001), with two interfaces", "formula": "Ca10B40C120H24O82Si120", "method": "Quenched from the melt with the learned potential PET-MAD, and partly relaxed in r²SCAN with the channel's inner planes held. The barriers use this stack's line-up, HSE06 edges for the channel, and dielectric-dependent PBE0 edges for the vibrating glass. The channel is two mirrored halves, whose backs are capped with hydrogen and face each other across a gap.", "check_against_measurements": {"summary": "Barriers for holes were compared with 18 photoemission values from three groups, mostly of simple oxides on GaN. A change of insulator within one group's values was 0.63 eV off, against 1.03 eV for predicting no change, but among the metal oxides alone it was hardly better than predicting no change. Barriers for electrons failed the same check (1.6 eV off, no better than no change), and oxynitrides, the interface's own dipole and the other properties are unchecked.", "properties": {"barrier for holes": {"bar": "missed, with an error in a change of 0.63 eV, where 0.5 was allowed and predicting no change gives 1.03", "least_change_taken_as_resolved": "0.65 eV"}}, "failed": {"barrier for electrons": "an error in a change of 1.63 eV, against a bar of 0.50 and 1.60 for predicting no change"}}, "known_limit": "Against 12 measured cases on GaN and SiC, ten of this method's conduction edges were within about 0.8 eV, as often high as low. MgO's was about 3 eV too low, and that of an oxide of Al and Ti 1.5 eV too high. So a change in the barrier for electrons between insulators was no better than predicting none.", "caveats": ["By our own rule, a cell is partly crystallised if its cations' strongest Bragg peak is over half a perfect crystal's. Glassy ones have 0.15 to 0.4 of it, and some lie between.", "The hybrid's gaps of these glasses can miss those of real films by about 2 eV either way. Silica's is 9.9 eV against a measured 8.9 (Afanas'ev and Stesmans, 2000), and MgO's barriers on GaN are 2.3 eV for holes and 0.1 for electrons, against a measured 1.2 and 2.8 (Supardan and colleagues, 2019)."], "quench_ps": 14.1, "partly_crystallised": false, "strongest_bragg_peak_of_the_cations": 0.124, "barriers_ev": {"electrons": 3.074, "holes": 2.417}, "r2scan_gap_at_one_k_point_ev": 2.301, "largest_force_left_ev_angstrom": 0.347, "structure_from_learned_potential": {"lattice_angstrom": [[9.228, 5.328, 0.0], [-9.228, 5.328, 0.0], [0.0, 0.0, 50.108]], "sites_fractional": [["Si", 0.0035, 0.5007, 0.5462], ["Si", 0.1646, 0.8325, 0.5494], ["Si", 0.003, 0.0029, 0.5465], ["Si", 0.1615, 0.3382, 0.5481], ["Si", 0.3407, 0.6768, 0.5463], ["Si", 0.3362, 0.172, 0.5473], ["Si", 0.5018, 0.5043, 0.5461], ["Si", 0.6663, 0.8371, 0.5455], ["Si", 0.5041, 0.0005, 0.5468], ["Si", 0.6712, 0.34, 0.5452], ["Si", 0.8325, 0.6637, 0.5464], ["Si", 0.8398, 0.1774, 0.5479], ["C", 0.1694, 0.6705, 0.5351], ["C", 0.3338, 0.0015, 0.5363], ["C", 0.1692, 0.1726, 0.5353], ["C", 0.333, 0.5031, 0.5355], ["C", 0.5026, 0.8379, 0.5322], ["C", 0.5017, 0.3369, 0.5341], ["C", 0.6688, 0.6698, 0.5341], ["C", 0.8361, 0.006, 0.5354], ["C", 0.6688, 0.1702, 0.5352], ["C", 0.8379, 0.5028, 0.5332], ["C", 0.9998, 0.8334, 0.5351], ["C", 0.001, 0.3359, 0.5328], ["Si", 0.1671, 0.6677, 0.497], ["Si", 0.3329, 0.9996, 0.4975], ["Si", 0.1671, 0.1681, 0.4971], ["Si", 0.3327, 0.5003, 0.497], ["Si", 0.5001, 0.834, 0.4957], ["Si", 0.4999, 0.3337, 0.4965], ["Si", 0.6671, 0.6672, 0.4965], ["Si", 0.834, 0.0016, 0.497], ["Si", 0.6673, 0.167, 0.4969], ["Si", 0.8344, 0.5005, 0.4961], ["Si", 0.0001, 0.833, 0.497], ["Si", 0.0, 0.3334, 0.4962], ["C", 0.1667, 0.5, 0.4842], ["C", 0.3333, 0.8333, 0.4842], ["C", 0.1667, 1.0, 0.4842], ["C", 0.3333, 0.3333, 0.4842], ["C", 0.5, 0.6667, 0.4842], ["C", 0.5, 0.1667, 0.4842], ["C", 0.6667, 0.5, 0.4842], ["C", 0.8333, 0.8333, 0.4842], ["C", 0.6667, 1.0, 0.4842], ["C", 0.8333, 0.3333, 0.4842], ["C", 0.0, 0.6667, 0.4842], ["C", 0.0, 0.1667, 0.4842], ["Si", 0.1667, 0.5, 0.4464], ["Si", 0.3333, 0.8333, 0.4464], ["Si", 0.1667, 1.0, 0.4464], ["Si", 0.3333, 0.3333, 0.4464], ["Si", 0.5, 0.6667, 0.4464], ["Si", 0.5, 0.1667, 0.4464], ["Si", 0.6667, 0.5, 0.4464], ["Si", 0.8333, 0.8333, 0.4464], ["Si", 0.6667, 1.0, 0.4464], ["Si", 0.8333, 0.3333, 0.4464], ["Si", 0.0, 0.6667, 0.4464], ["Si", 0.0, 0.1667, 0.4464], ["C", 0.1667, 0.6667, 0.4338], ["C", 0.3333, 0.0, 0.4338], ["C", 0.1667, 0.1667, 0.4338], ["C", 0.3333, 0.5, 0.4338], ["C", 0.5, 0.8333, 0.4338], ["C", 0.5, 0.3333, 0.4338], ["C", 0.6667, 0.6667, 0.4338], ["C", 0.8333, 0.0, 0.4338], ["C", 0.6667, 0.1667, 0.4338], ["C", 0.8333, 0.5, 0.4338], ["C", 0.0, 0.8333, 0.4338], ["C", 0.0, 0.3333, 0.4338], ["Si", 0.1667, 0.6667, 0.3962], ["Si", 0.3333, 0.0, 0.3962], ["Si", 0.1667, 0.1667, 0.3962], ["Si", 0.3333, 0.5, 0.3962], ["Si", 0.5, 0.8333, 0.3962], ["Si", 0.5, 0.3333, 0.3962], ["Si", 0.6667, 0.6667, 0.3962], ["Si", 0.8333, 0.0, 0.3962], ["Si", 0.6667, 0.1667, 0.3962], ["Si", 0.8333, 0.5, 0.3962], ["Si", 0.0, 0.8333, 0.3962], ["Si", 0.0, 0.3333, 0.3962], ["C", 1.0, 0.5, 0.3837], ["C", 0.1667, 0.8333, 0.3837], ["C", 0.0, 0.0, 0.3837], ["C", 0.1667, 0.3333, 0.3837], ["C", 0.3333, 0.6667, 0.3837], ["C", 0.3333, 0.1667, 0.3837], ["C", 0.5, 0.5, 0.3837], ["C", 0.6667, 0.8333, 0.3837], ["C", 0.5, 1.0, 0.3837], ["C", 0.6667, 0.3333, 0.3837], ["C", 0.8333, 0.6667, 0.3837], ["C", 0.8333, 0.1667, 0.3837], ["Si", 1.0, 0.5, 0.3459], ["Si", 0.1667, 0.8333, 0.3459], ["Si", 0.0, 0.0, 0.3459], ["Si", 0.1667, 0.3333, 0.3459], ["Si", 0.3333, 0.6667, 0.3459], ["Si", 0.3333, 0.1667, 0.3459], ["Si", 0.5, 0.5, 0.3459], ["Si", 0.6667, 0.8333, 0.3459], ["Si", 0.5, 1.0, 0.3459], ["Si", 0.6667, 0.3333, 0.3459], ["Si", 0.8333, 0.6667, 0.3459], ["Si", 0.8333, 0.1667, 0.3459], ["C", 0.1667, 0.6667, 0.3333], ["C", 0.3333, 0.0, 0.3333], ["C", 0.1667, 0.1667, 0.3333], ["C", 0.3333, 0.5, 0.3333], ["C", 0.5, 0.8333, 0.3333], ["C", 0.5, 0.3333, 0.3333], ["C", 0.6667, 0.6667, 0.3333], ["C", 0.8333, 0.0, 0.3333], ["C", 0.6667, 0.1667, 0.3333], ["C", 0.8333, 0.5, 0.3333], ["C", 0.0, 0.8333, 0.3333], ["C", 0.0, 0.3333, 0.3333], ["H", 0.1667, 0.6667, 0.312], ["H", 0.3333, 0.0, 0.312], ["H", 0.1667, 0.1667, 0.312], ["H", 0.3333, 0.5, 0.312], ["H", 0.5, 0.8333, 0.312], ["H", 0.5, 0.3333, 0.312], ["H", 0.6667, 0.6667, 0.312], ["H", 0.8333, 0.0, 0.312], ["H", 0.6667, 0.1667, 0.312], ["H", 0.8333, 0.5, 0.312], ["H", 0.0, 0.8333, 0.312], ["H", 0.0, 0.3333, 0.312], ["Si", 0.9943, 0.4986, 0.9989], ["Si", 0.1682, 0.8345, 0.9992], ["Si", 0.996, 0.0025, 0.9996], ["Si", 0.1705, 0.338, 0.0001], ["Si", 0.3294, 0.6595, 0.0007], ["Si", 0.3387, 0.1711, 0.999], ["Si", 0.5055, 0.5048, 0.0012], ["Si", 0.6689, 0.8385, 0.0027], ["Si", 0.4986, 0.9961, 0.9994], ["Si", 0.6661, 0.3301, 0.0017], ["Si", 0.8263, 0.6652, 0.9997], ["Si", 0.834, 0.1642, 0.0005], ["C", 0.1639, 0.6651, 0.0118], ["C", 0.3343, 0.0018, 0.0117], ["C", 0.1679, 0.1678, 0.011], ["C", 0.3361, 0.4993, 0.0135], ["C", 0.4959, 0.8297, 0.0124], ["C", 0.5013, 0.3355, 0.0129], ["C", 0.6674, 0.6705, 0.014], ["C", 0.8347, 0.0019, 0.0148], ["C", 0.6653, 0.1622, 0.0127], ["C", 0.8318, 0.5012, 0.0125], ["C", 0.9987, 0.8334, 0.0106], ["C", 0.0003, 0.335, 0.0118], ["Si", 0.1657, 0.6662, 0.0499], ["Si", 0.3336, 0.0005, 0.0499], ["Si", 0.1669, 0.1669, 0.0497], ["Si", 0.3339, 0.4998, 0.0507], ["Si", 0.499, 0.8327, 0.0504], ["Si", 0.4998, 0.3335, 0.0504], ["Si", 0.667, 0.6674, 0.051], ["Si", 0.834, 0.0005, 0.0512], ["Si", 0.6662, 0.1652, 0.0503], ["Si", 0.8335, 0.5006, 0.0502], ["Si", 0.9996, 0.8333, 0.0496], ["Si", 0.0, 0.3338, 0.0499], ["C", 0.1667, 0.5, 0.0627], ["C", 0.3333, 0.8333, 0.0627], ["C", 0.1667, 1.0, 0.0627], ["C", 0.3333, 0.3333, 0.0627], ["C", 0.5, 0.6667, 0.0627], ["C", 0.5, 0.1667, 0.0627], ["C", 0.6667, 0.5, 0.0627], ["C", 0.8333, 0.8333, 0.0627], ["C", 0.6667, 1.0, 0.0627], ["C", 0.8333, 0.3333, 0.0627], ["C", 0.0, 0.6667, 0.0627], ["C", 0.0, 0.1667, 0.0627], ["Si", 0.1667, 0.5, 0.1005], ["Si", 0.3333, 0.8333, 0.1005], ["Si", 0.1667, 1.0, 0.1005], ["Si", 0.3333, 0.3333, 0.1005], ["Si", 0.5, 0.6667, 0.1005], ["Si", 0.5, 0.1667, 0.1005], ["Si", 0.6667, 0.5, 0.1005], ["Si", 0.8333, 0.8333, 0.1005], ["Si", 0.6667, 1.0, 0.1005], ["Si", 0.8333, 0.3333, 0.1005], ["Si", 0.0, 0.6667, 0.1005], ["Si", 0.0, 0.1667, 0.1005], ["C", 0.1667, 0.6667, 0.1131], ["C", 0.3333, 0.0, 0.1131], ["C", 0.1667, 0.1667, 0.1131], ["C", 0.3333, 0.5, 0.1131], ["C", 0.5, 0.8333, 0.1131], ["C", 0.5, 0.3333, 0.1131], ["C", 0.6667, 0.6667, 0.1131], ["C", 0.8333, 0.0, 0.1131], ["C", 0.6667, 0.1667, 0.1131], ["C", 0.8333, 0.5, 0.1131], ["C", 0.0, 0.8333, 0.1131], ["C", 0.0, 0.3333, 0.1131], ["Si", 0.1667, 0.6667, 0.1508], ["Si", 0.3333, 0.0, 0.1508], ["Si", 0.1667, 0.1667, 0.1508], ["Si", 0.3333, 0.5, 0.1508], ["Si", 0.5, 0.8333, 0.1508], ["Si", 0.5, 0.3333, 0.1508], ["Si", 0.6667, 0.6667, 0.1508], ["Si", 0.8333, 0.0, 0.1508], ["Si", 0.6667, 0.1667, 0.1508], ["Si", 0.8333, 0.5, 0.1508], ["Si", 0.0, 0.8333, 0.1508], ["Si", 0.0, 0.3333, 0.1508], ["C", 1.0, 0.5, 0.1632], ["C", 0.1667, 0.8333, 0.1632], ["C", 0.0, 0.0, 0.1632], ["C", 0.1667, 0.3333, 0.1632], ["C", 0.3333, 0.6667, 0.1632], ["C", 0.3333, 0.1667, 0.1632], ["C", 0.5, 0.5, 0.1632], ["C", 0.6667, 0.8333, 0.1632], ["C", 0.5, 1.0, 0.1632], ["C", 0.6667, 0.3333, 0.1632], ["C", 0.8333, 0.6667, 0.1632], ["C", 0.8333, 0.1667, 0.1632], ["Si", 1.0, 0.5, 0.201], ["Si", 0.1667, 0.8333, 0.201], ["Si", 0.0, 0.0, 0.201], ["Si", 0.1667, 0.3333, 0.201], ["Si", 0.3333, 0.6667, 0.201], ["Si", 0.3333, 0.1667, 0.201], ["Si", 0.5, 0.5, 0.201], ["Si", 0.6667, 0.8333, 0.201], ["Si", 0.5, 1.0, 0.201], ["Si", 0.6667, 0.3333, 0.201], ["Si", 0.8333, 0.6667, 0.201], ["Si", 0.8333, 0.1667, 0.201], ["C", 0.1667, 0.6667, 0.2136], ["C", 0.3333, 0.0, 0.2136], ["C", 0.1667, 0.1667, 0.2136], ["C", 0.3333, 0.5, 0.2136], ["C", 0.5, 0.8333, 0.2136], ["C", 0.5, 0.3333, 0.2136], ["C", 0.6667, 0.6667, 0.2136], ["C", 0.8333, 0.0, 0.2136], ["C", 0.6667, 0.1667, 0.2136], ["C", 0.8333, 0.5, 0.2136], ["C", 0.0, 0.8333, 0.2136], ["C", 0.0, 0.3333, 0.2136], ["H", 0.1667, 0.6667, 0.2349], ["H", 0.3333, 0.0, 0.2349], ["H", 0.1667, 0.1667, 0.2349], ["H", 0.3333, 0.5, 0.2349], ["H", 0.5, 0.8333, 0.2349], ["H", 0.5, 0.3333, 0.2349], ["H", 0.6667, 0.6667, 0.2349], ["H", 0.8333, 0.0, 0.2349], ["H", 0.6667, 0.1667, 0.2349], ["H", 0.8333, 0.5, 0.2349], ["H", 0.0, 0.8333, 0.2349], ["H", 0.0, 0.3333, 0.2349], ["O", 0.7522, 0.483, 0.6179], ["O", 0.467, 0.174, 0.8064], ["O", 0.981, 0.1859, 0.7256], ["B", 0.8124, 0.9631, 0.6351], ["O", 0.5357, 0.8453, 0.932], ["B", 0.6667, 0.3491, 0.9443], ["O", 0.1318, 0.7738, 0.6713], ["O", 0.5653, 0.9334, 0.7961], ["Ca", 0.8477, 0.6927, 0.6407], ["O", 0.2542, 0.6824, 0.8977], ["B", 0.7687, 0.3988, 0.6722], ["O", 0.3566, 0.1821, 0.9667], ["O", 0.8161, 0.631, 0.5789], ["O", 0.3575, 0.917, 0.8801], ["O", 0.1569, 0.9256, 0.7369], ["O", 0.7958, 0.424, 0.9313], ["O", 0.7788, 0.3733, 0.7016], ["B", 0.2462, 0.4986, 0.9548], ["O", 0.2526, 0.1741, 0.8192], ["B", 0.3897, 0.0331, 0.6294], ["B", 0.582, 0.7492, 0.6215], ["Ca", 0.2342, 0.7722, 0.728], ["B", 0.0887, 0.672, 0.6519], ["B", 0.1028, 0.8908, 0.6747], ["O", 0.2234, 0.0244, 0.6807], ["O", 0.1518, 0.1321, 0.885], ["O", 0.2802, 0.5987, 0.7082], ["Ca", 0.0245, 0.0167, 0.9191], ["B", 0.4653, 0.2365, 0.7814], ["B", 0.2531, 0.2501, 0.796], ["O", 0.016, 0.0052, 0.5785], ["Ca", 0.0719, 0.3463, 0.7585], ["O", 0.521, 0.9821, 0.5793], ["O", 0.3663, 0.3544, 0.6132], ["O", 0.837, 0.3431, 0.654], ["B", 0.8388, 0.1421, 0.7303], ["O", 0.9674, 0.0103, 0.9674], ["O", 0.1911, 0.3677, 0.9677], ["O", 0.0836, 0.5388, 0.6553], ["O", 0.816, 0.417, 0.8081], ["O", 0.8474, 0.5588, 0.7658], ["B", 0.9599, 0.5771, 0.7483], ["O", 0.1312, 0.3459, 0.5804], ["O", 0.1143, 0.8724, 0.9227], ["O", 0.3443, 0.1793, 0.5799], ["O", 0.2304, 0.5001, 0.928], ["O", 0.683, 0.3619, 0.5779], ["B", 0.5178, 0.8486, 0.5872], ["B", 0.1738, 0.5748, 0.9157], ["O", 0.6415, 0.8377, 0.5776], ["O", 0.4912, 0.6009, 0.6207], ["B", 0.361, 0.0406, 0.87], ["O", 0.3961, 0.9634, 0.7002], ["O", 0.5112, 0.512, 0.5786], ["B", 0.8649, 0.5227, 0.7022], ["O", 0.6956, 0.8727, 0.9705], ["O", 0.4909, 0.9781, 0.9668], ["O", 0.4417, 0.8925, 0.7518], ["B", 0.3366, 0.6473, 0.686], ["O", 0.5226, 0.8352, 0.6162], ["O", 0.2888, 0.8969, 0.6213], ["B", 0.5004, 0.3085, 0.6759], ["B", 0.8313, 0.4908, 0.788], ["O", 0.1644, 0.2996, 0.7919], ["B", 0.4998, 0.9029, 0.7742], ["O", 0.6676, 0.3138, 0.9702], ["O", 0.1797, 0.8364, 0.967], ["O", 0.3369, 0.8797, 0.9291], ["O", 0.375, 0.7143, 0.5785], ["O", 0.3138, 0.6311, 0.9681], ["O", 0.8589, 0.5609, 0.676], ["B", 0.3522, 0.0537, 0.692], ["O", 0.4006, 0.7091, 0.6645], ["O", 0.3615, 0.2724, 0.7769], ["Ca", 0.7027, 0.2256, 0.6155], ["B", 0.7544, 0.4968, 0.5919], ["B", 0.9354, 0.4847, 0.9401], ["B", 0.4571, 0.4876, 0.6034], ["B", 0.6591, 0.6285, 0.956], ["O", 0.1422, 0.2692, 0.6672], ["O", 0.8357, 0.1407, 0.9684], ["O", 0.735, 0.06, 0.7108], ["O", 0.3881, 0.1512, 0.8869], ["O", 0.7809, 0.0297, 0.6536], ["O", 0.361, 0.1472, 0.6262], ["Ca", 0.5948, 0.1538, 0.7286], ["B", 0.8363, 0.0144, 0.9592], ["O", 0.1495, 0.815, 0.5815], ["O", 0.571, 0.2521, 0.765], ["O", 0.9721, 0.8751, 0.6727], ["O", 0.5389, 0.3107, 0.9321], ["O", 0.6547, 0.7035, 0.9346], ["Ca", 0.2757, 0.6524, 0.6201], ["B", 0.1973, 0.8644, 0.9403], ["O", 0.0664, 0.6921, 0.6253], ["O", 0.7969, 0.9701, 0.9321], ["O", 0.0609, 0.905, 0.6174], ["O", 0.456, 0.2028, 0.6949], ["B", 0.3509, 0.1327, 0.8236], ["O", 0.9814, 0.4933, 0.9663], ["B", 0.0043, 0.978, 0.6048], ["O", 0.0057, 0.4817, 0.5786], ["B", 0.066, 0.9294, 0.7532], ["O", 0.6276, 0.366, 0.6638], ["O", 0.5148, 0.066, 0.6412], ["O", 0.7901, 0.6542, 0.9673], ["B", 0.972, 0.4144, 0.6422], ["O", 0.9422, 0.6128, 0.7221], ["O", 0.7196, 0.8074, 0.6311], ["B", 0.2727, 0.3111, 0.6682], ["B", 0.3558, 0.2252, 0.6056], ["Ca", 0.691, 0.1776, 0.794], ["O", 0.53, 0.5279, 0.9685], ["Ca", 0.5719, 0.9585, 0.6743], ["B", 0.398, 0.2368, 0.9411], ["O", 0.975, 0.9268, 0.7689], ["O", 0.2888, 0.2096, 0.924], ["O", 0.411, 0.3671, 0.6699], ["O", 0.9336, 0.0294, 0.62], ["B", 0.1443, 0.8374, 0.6097], ["B", 0.3135, 0.8261, 0.9003], ["B", 0.6621, 0.8387, 0.9389], ["Ca", 0.9474, 0.0718, 0.6877], ["O", 0.8641, 0.2166, 0.5804], ["B", 0.2761, 0.1705, 0.8962], ["O", 0.801, 0.1913, 0.753], ["B", 0.4627, 0.9002, 0.9439], ["B", 0.002, 0.352, 0.5895], ["O", 0.9966, 0.364, 0.6191], ["O", 0.0369, 0.5467, 0.9205], ["O", 0.074, 0.5696, 0.7554], ["O", 0.3435, 0.0416, 0.8436]]}, "structure_after_r2scan": {"lattice_angstrom": [[9.228, 5.328, 0.0], [-9.228, 5.328, 0.0], [0.0, 0.0, 50.108]], "sites_fractional": [["Si", 0.0019, 0.4972, 0.546], ["Si", 0.1605, 0.8266, 0.549], ["Si", 0.0022, 0.9994, 0.5468], ["Si", 0.1608, 0.3348, 0.5476], ["Si", 0.3376, 0.6727, 0.5454], ["Si", 0.3351, 0.168, 0.5473], ["Si", 0.499, 0.4996, 0.5461], ["Si", 0.6634, 0.8331, 0.546], ["Si", 0.5015, 0.997, 0.5469], ["Si", 0.6697, 0.3362, 0.5456], ["Si", 0.8294, 0.6589, 0.5467], ["Si", 0.8382, 0.1731, 0.5476], ["C", 0.167, 0.6667, 0.5345], ["C", 0.3313, 0.9973, 0.5364], ["C", 0.1681, 0.1691, 0.5353], ["C", 0.3318, 0.5, 0.5351], ["C", 0.5013, 0.8353, 0.5321], ["C", 0.5006, 0.3335, 0.5341], ["C", 0.6662, 0.6664, 0.5345], ["C", 0.8346, 0.0017, 0.5358], ["C", 0.667, 0.1666, 0.5353], ["C", 0.8362, 0.4993, 0.5333], ["C", 0.997, 0.8298, 0.5352], ["C", 0.9995, 0.3325, 0.5326], ["Si", 0.1665, 0.6668, 0.4968], ["Si", 0.3325, 0.9988, 0.4975], ["Si", 0.167, 0.1676, 0.4971], ["Si", 0.3325, 0.4996, 0.4969], ["Si", 0.5001, 0.8338, 0.4958], ["Si", 0.4999, 0.3332, 0.4966], ["Si", 0.6667, 0.6668, 0.4967], ["Si", 0.8337, 0.0007, 0.4972], ["Si", 0.6669, 0.1665, 0.497], ["Si", 0.8342, 0.4999, 0.4963], ["Si", 0.9993, 0.8322, 0.4971], ["Si", 0.9998, 0.3329, 0.4961], ["C", 0.1667, 0.5, 0.4842], ["C", 0.3333, 0.8333, 0.4842], ["C", 0.1667, 1.0, 0.4842], ["C", 0.3333, 0.3333, 0.4842], ["C", 0.5, 0.6667, 0.4842], ["C", 0.5, 0.1667, 0.4842], ["C", 0.6667, 0.5, 0.4842], ["C", 0.8333, 0.8333, 0.4842], ["C", 0.6667, 1.0, 0.4842], ["C", 0.8333, 0.3333, 0.4842], ["C", 0.0, 0.6667, 0.4842], ["C", 0.0, 0.1667, 0.4842], ["Si", 0.1667, 0.5, 0.4464], ["Si", 0.3333, 0.8333, 0.4464], ["Si", 0.1667, 1.0, 0.4464], ["Si", 0.3333, 0.3333, 0.4464], ["Si", 0.5, 0.6667, 0.4464], ["Si", 0.5, 0.1667, 0.4464], ["Si", 0.6667, 0.5, 0.4464], ["Si", 0.8333, 0.8333, 0.4464], ["Si", 0.6667, 1.0, 0.4464], ["Si", 0.8333, 0.3333, 0.4464], ["Si", 0.0, 0.6667, 0.4464], ["Si", 0.0, 0.1667, 0.4464], ["C", 0.1667, 0.6667, 0.4338], ["C", 0.3333, 0.0, 0.4338], ["C", 0.1667, 0.1667, 0.4338], ["C", 0.3333, 0.5, 0.4338], ["C", 0.5, 0.8333, 0.4338], ["C", 0.5, 0.3333, 0.4338], ["C", 0.6667, 0.6667, 0.4338], ["C", 0.8333, 0.0, 0.4338], ["C", 0.6667, 0.1667, 0.4338], ["C", 0.8333, 0.5, 0.4338], ["C", 0.0, 0.8333, 0.4338], ["C", 0.0, 0.3333, 0.4338], ["Si", 0.1667, 0.6667, 0.3962], ["Si", 0.3333, 0.0, 0.3962], ["Si", 0.1667, 0.1667, 0.3962], ["Si", 0.3333, 0.5, 0.3962], ["Si", 0.5, 0.8333, 0.3962], ["Si", 0.5, 0.3333, 0.3962], ["Si", 0.6667, 0.6667, 0.3962], ["Si", 0.8333, 0.0, 0.3962], ["Si", 0.6667, 0.1667, 0.3962], ["Si", 0.8333, 0.5, 0.3962], ["Si", 0.0, 0.8333, 0.3962], ["Si", 0.0, 0.3333, 0.3962], ["C", 1.0, 0.5, 0.3837], ["C", 0.1667, 0.8333, 0.3837], ["C", 0.0, 0.0, 0.3837], ["C", 0.1667, 0.3333, 0.3837], ["C", 0.3333, 0.6667, 0.3837], ["C", 0.3333, 0.1667, 0.3837], ["C", 0.5, 0.5, 0.3837], ["C", 0.6667, 0.8333, 0.3837], ["C", 0.5, 1.0, 0.3837], ["C", 0.6667, 0.3333, 0.3837], ["C", 0.8333, 0.6667, 0.3837], ["C", 0.8333, 0.1667, 0.3837], ["Si", 1.0, 0.5, 0.3459], ["Si", 0.1667, 0.8333, 0.3459], ["Si", 0.0, 0.0, 0.3459], ["Si", 0.1667, 0.3333, 0.3459], ["Si", 0.3333, 0.6667, 0.3459], ["Si", 0.3333, 0.1667, 0.3459], ["Si", 0.5, 0.5, 0.3459], ["Si", 0.6667, 0.8333, 0.3459], ["Si", 0.5, 1.0, 0.3459], ["Si", 0.6667, 0.3333, 0.3459], ["Si", 0.8333, 0.6667, 0.3459], ["Si", 0.8333, 0.1667, 0.3459], ["C", 0.1667, 0.6667, 0.3333], ["C", 0.3333, 0.0, 0.3333], ["C", 0.1667, 0.1667, 0.3333], ["C", 0.3333, 0.5, 0.3333], ["C", 0.5, 0.8333, 0.3333], ["C", 0.5, 0.3333, 0.3333], ["C", 0.6667, 0.6667, 0.3333], ["C", 0.8333, 0.0, 0.3333], ["C", 0.6667, 0.1667, 0.3333], ["C", 0.8333, 0.5, 0.3333], ["C", 0.0, 0.8333, 0.3333], ["C", 0.0, 0.3333, 0.3333], ["H", 0.1667, 0.6667, 0.312], ["H", 0.3333, 0.0, 0.312], ["H", 0.1667, 0.1667, 0.312], ["H", 0.3333, 0.5, 0.312], ["H", 0.5, 0.8333, 0.312], ["H", 0.5, 0.3333, 0.312], ["H", 0.6667, 0.6667, 0.312], ["H", 0.8333, 0.0, 0.312], ["H", 0.6667, 0.1667, 0.312], ["H", 0.8333, 0.5, 0.312], ["H", 0.0, 0.8333, 0.312], ["H", 0.0, 0.3333, 0.312], ["Si", 0.9934, 0.498, 0.9989], ["Si", 0.1678, 0.8337, 0.9993], ["Si", 0.9957, 0.0015, 0.9995], ["Si", 0.1698, 0.3371, 0.0001], ["Si", 0.3284, 0.6588, 0.0006], ["Si", 0.3375, 0.1701, 0.9991], ["Si", 0.5045, 0.5041, 0.0011], ["Si", 0.6682, 0.8377, 0.0026], ["Si", 0.498, 0.9957, 0.9994], ["Si", 0.6651, 0.3291, 0.0016], ["Si", 0.8256, 0.6643, 0.9997], ["Si", 0.8336, 0.1638, 0.0004], ["C", 0.163, 0.6646, 0.0117], ["C", 0.3338, 0.0011, 0.0118], ["C", 0.1673, 0.1671, 0.011], ["C", 0.3355, 0.4989, 0.0135], ["C", 0.4953, 0.8291, 0.0123], ["C", 0.5007, 0.3348, 0.0128], ["C", 0.6668, 0.6701, 0.014], ["C", 0.8343, 0.0012, 0.0147], ["C", 0.665, 0.1618, 0.0126], ["C", 0.8309, 0.5002, 0.0124], ["C", 0.9983, 0.8327, 0.0105], ["C", 0.9998, 0.3346, 0.0117], ["Si", 0.1656, 0.666, 0.0498], ["Si", 0.3336, 0.0004, 0.0498], ["Si", 0.1667, 0.1667, 0.0496], ["Si", 0.334, 0.4998, 0.0506], ["Si", 0.4987, 0.8323, 0.0503], ["Si", 0.4997, 0.3335, 0.0503], ["Si", 0.6668, 0.6673, 0.0509], ["Si", 0.8339, 0.0004, 0.0511], ["Si", 0.6661, 0.165, 0.0502], ["Si", 0.8333, 0.5004, 0.0501], ["Si", 0.9994, 0.8331, 0.0495], ["Si", 0.9999, 0.3337, 0.0498], ["C", 0.1667, 0.5, 0.0627], ["C", 0.3333, 0.8333, 0.0627], ["C", 0.1667, 1.0, 0.0627], ["C", 0.3333, 0.3333, 0.0627], ["C", 0.5, 0.6667, 0.0627], ["C", 0.5, 0.1667, 0.0627], ["C", 0.6667, 0.5, 0.0627], ["C", 0.8333, 0.8333, 0.0627], ["C", 0.6667, 1.0, 0.0627], ["C", 0.8333, 0.3333, 0.0627], ["C", 0.0, 0.6667, 0.0627], ["C", 0.0, 0.1667, 0.0627], ["Si", 0.1667, 0.5, 0.1005], ["Si", 0.3333, 0.8333, 0.1005], ["Si", 0.1667, 1.0, 0.1005], ["Si", 0.3333, 0.3333, 0.1005], ["Si", 0.5, 0.6667, 0.1005], ["Si", 0.5, 0.1667, 0.1005], ["Si", 0.6667, 0.5, 0.1005], ["Si", 0.8333, 0.8333, 0.1005], ["Si", 0.6667, 1.0, 0.1005], ["Si", 0.8333, 0.3333, 0.1005], ["Si", 0.0, 0.6667, 0.1005], ["Si", 0.0, 0.1667, 0.1005], ["C", 0.1667, 0.6667, 0.1131], ["C", 0.3333, 0.0, 0.1131], ["C", 0.1667, 0.1667, 0.1131], ["C", 0.3333, 0.5, 0.1131], ["C", 0.5, 0.8333, 0.1131], ["C", 0.5, 0.3333, 0.1131], ["C", 0.6667, 0.6667, 0.1131], ["C", 0.8333, 0.0, 0.1131], ["C", 0.6667, 0.1667, 0.1131], ["C", 0.8333, 0.5, 0.1131], ["C", 0.0, 0.8333, 0.1131], ["C", 0.0, 0.3333, 0.1131], ["Si", 0.1667, 0.6667, 0.1508], ["Si", 0.3333, 0.0, 0.1508], ["Si", 0.1667, 0.1667, 0.1508], ["Si", 0.3333, 0.5, 0.1508], ["Si", 0.5, 0.8333, 0.1508], ["Si", 0.5, 0.3333, 0.1508], ["Si", 0.6667, 0.6667, 0.1508], ["Si", 0.8333, 0.0, 0.1508], ["Si", 0.6667, 0.1667, 0.1508], ["Si", 0.8333, 0.5, 0.1508], ["Si", 0.0, 0.8333, 0.1508], ["Si", 0.0, 0.3333, 0.1508], ["C", 1.0, 0.5, 0.1632], ["C", 0.1667, 0.8333, 0.1632], ["C", 0.0, 0.0, 0.1632], ["C", 0.1667, 0.3333, 0.1632], ["C", 0.3333, 0.6667, 0.1632], ["C", 0.3333, 0.1667, 0.1632], ["C", 0.5, 0.5, 0.1632], ["C", 0.6667, 0.8333, 0.1632], ["C", 0.5, 1.0, 0.1632], ["C", 0.6667, 0.3333, 0.1632], ["C", 0.8333, 0.6667, 0.1632], ["C", 0.8333, 0.1667, 0.1632], ["Si", 1.0, 0.5, 0.201], ["Si", 0.1667, 0.8333, 0.201], ["Si", 0.0, 0.0, 0.201], ["Si", 0.1667, 0.3333, 0.201], ["Si", 0.3333, 0.6667, 0.201], ["Si", 0.3333, 0.1667, 0.201], ["Si", 0.5, 0.5, 0.201], ["Si", 0.6667, 0.8333, 0.201], ["Si", 0.5, 1.0, 0.201], ["Si", 0.6667, 0.3333, 0.201], ["Si", 0.8333, 0.6667, 0.201], ["Si", 0.8333, 0.1667, 0.201], ["C", 0.1667, 0.6667, 0.2136], ["C", 0.3333, 0.0, 0.2136], ["C", 0.1667, 0.1667, 0.2136], ["C", 0.3333, 0.5, 0.2136], ["C", 0.5, 0.8333, 0.2136], ["C", 0.5, 0.3333, 0.2136], ["C", 0.6667, 0.6667, 0.2136], ["C", 0.8333, 0.0, 0.2136], ["C", 0.6667, 0.1667, 0.2136], ["C", 0.8333, 0.5, 0.2136], ["C", 0.0, 0.8333, 0.2136], ["C", 0.0, 0.3333, 0.2136], ["H", 0.1667, 0.6667, 0.2349], ["H", 0.3333, 0.0, 0.2349], ["H", 0.1667, 0.1667, 0.2349], ["H", 0.3333, 0.5, 0.2349], ["H", 0.5, 0.8333, 0.2349], ["H", 0.5, 0.3333, 0.2349], ["H", 0.6667, 0.6667, 0.2349], ["H", 0.8333, 0.0, 0.2349], ["H", 0.6667, 0.1667, 0.2349], ["H", 0.8333, 0.5, 0.2349], ["H", 0.0, 0.8333, 0.2349], ["H", 0.0, 0.3333, 0.2349], ["O", 0.7247, 0.4775, 0.6183], ["O", 0.498, 0.1701, 0.8054], ["O", 0.9725, 0.1691, 0.717], ["B", 0.7852, 0.9482, 0.6306], ["O", 0.536, 0.8457, 0.9319], ["B", 0.6636, 0.3471, 0.9444], ["O", 0.1107, 0.7572, 0.67], ["O", 0.579, 0.9012, 0.7949], ["Ca", 0.8304, 0.6775, 0.6425], ["O", 0.2525, 0.6804, 0.8983], ["B", 0.759, 0.3781, 0.672], ["O", 0.3537, 0.1797, 0.9668], ["O", 0.8079, 0.6222, 0.5789], ["O", 0.3588, 0.9129, 0.8802], ["O", 0.1382, 0.869, 0.7469], ["O", 0.7924, 0.4222, 0.9313], ["O", 0.7728, 0.3428, 0.7006], ["B", 0.2458, 0.4964, 0.9548], ["O", 0.2901, 0.1838, 0.8182], ["B", 0.3599, 0.0128, 0.6288], ["B", 0.5595, 0.7312, 0.6217], ["Ca", 0.2282, 0.7334, 0.7314], ["B", 0.0746, 0.6548, 0.6511], ["B", 0.0846, 0.873, 0.6756], ["O", 0.206, 0.0004, 0.6842], ["O", 0.1506, 0.1161, 0.8842], ["O", 0.273, 0.5764, 0.7064], ["Ca", 0.019, 0.0042, 0.9183], ["B", 0.4946, 0.2267, 0.7799], ["B", 0.2915, 0.2567, 0.7943], ["O", 0.0229, 0.0041, 0.5789], ["Ca", 0.0653, 0.2723, 0.7563], ["O", 0.5164, 0.9763, 0.5796], ["O", 0.3586, 0.3397, 0.6137], ["O", 0.8275, 0.3304, 0.6519], ["B", 0.8307, 0.1108, 0.724], ["O", 0.967, 0.008, 0.9672], ["O", 0.1912, 0.3656, 0.9677], ["O", 0.0719, 0.5241, 0.6557], ["O", 0.844, 0.376, 0.8081], ["O", 0.8662, 0.5408, 0.7701], ["B", 0.9521, 0.5343, 0.7487], ["O", 0.1328, 0.3431, 0.5799], ["O", 0.1087, 0.8602, 0.9228], ["O", 0.346, 0.1729, 0.5798], ["O", 0.2288, 0.4965, 0.9281], ["O", 0.6827, 0.3538, 0.5784], ["B", 0.5066, 0.8385, 0.5872], ["B", 0.1717, 0.5711, 0.9159], ["O", 0.6339, 0.8311, 0.5781], ["O", 0.4719, 0.5843, 0.6203], ["B", 0.373, 0.0408, 0.8701], ["O", 0.3729, 0.9239, 0.7011], ["O", 0.5018, 0.4985, 0.5786], ["B", 0.8532, 0.4918, 0.703], ["O", 0.6948, 0.8716, 0.9703], ["O", 0.4915, 0.9786, 0.9667], ["O", 0.4471, 0.8568, 0.7515], ["B", 0.3217, 0.6242, 0.6838], ["O", 0.5013, 0.8174, 0.6161], ["O", 0.2679, 0.8745, 0.6208], ["B", 0.4899, 0.276, 0.6767], ["B", 0.8576, 0.462, 0.7904], ["O", 0.2086, 0.3114, 0.7896], ["B", 0.509, 0.8677, 0.7736], ["O", 0.6646, 0.3097, 0.97], ["O", 0.1811, 0.8346, 0.9671], ["O", 0.3365, 0.8787, 0.9292], ["O", 0.3672, 0.7082, 0.5776], ["O", 0.3118, 0.6294, 0.968], ["O", 0.8447, 0.5383, 0.6774], ["B", 0.3361, 0.0206, 0.6933], ["O", 0.3804, 0.6859, 0.6619], ["O", 0.3931, 0.2646, 0.7748], ["Ca", 0.6901, 0.1882, 0.6152], ["B", 0.7409, 0.4883, 0.5924], ["B", 0.9326, 0.4817, 0.9401], ["B", 0.4469, 0.4724, 0.6034], ["B", 0.6584, 0.6282, 0.956], ["O", 0.139, 0.2563, 0.6601], ["O", 0.8362, 0.1401, 0.9683], ["O", 0.7236, 0.0332, 0.7044], ["O", 0.3919, 0.1488, 0.8868], ["O", 0.7467, 0.0302, 0.644], ["O", 0.3155, 0.1158, 0.6258], ["Ca", 0.5869, 0.112, 0.7274], ["B", 0.8373, 0.0144, 0.9591], ["O", 0.136, 0.7971, 0.5808], ["O", 0.595, 0.2324, 0.7632], ["O", 0.9572, 0.8644, 0.6727], ["O", 0.5352, 0.3084, 0.9322], ["O", 0.6549, 0.7033, 0.9345], ["Ca", 0.2489, 0.6191, 0.6168], ["B", 0.1951, 0.8594, 0.9405], ["O", 0.049, 0.6671, 0.6243], ["O", 0.7973, 0.9698, 0.932], ["O", 0.0344, 0.8732, 0.6166], ["O", 0.4513, 0.1663, 0.6947], ["B", 0.3846, 0.1376, 0.8229], ["O", 0.9794, 0.4926, 0.9662], ["B", 0.9924, 0.9587, 0.6043], ["O", 0.0062, 0.4764, 0.5784], ["B", 0.0809, 0.9439, 0.7541], ["O", 0.6166, 0.3433, 0.6645], ["O", 0.4876, 0.0543, 0.6403], ["O", 0.7887, 0.6524, 0.9673], ["B", 0.9653, 0.4025, 0.6416], ["O", 0.9229, 0.5753, 0.7241], ["O", 0.6985, 0.7921, 0.6311], ["B", 0.2637, 0.2846, 0.6649], ["B", 0.3392, 0.2083, 0.6055], ["Ca", 0.7051, 0.1449, 0.7914], ["O", 0.5289, 0.5283, 0.9684], ["Ca", 0.546, 0.9341, 0.6703], ["B", 0.3941, 0.2315, 0.9411], ["O", 0.0249, 0.0175, 0.7611], ["O", 0.284, 0.1976, 0.9238], ["O", 0.395, 0.3288, 0.6718], ["O", 0.917, 0.0063, 0.6192], ["B", 0.1242, 0.812, 0.609], ["B", 0.3134, 0.8239, 0.9008], ["B", 0.6624, 0.8385, 0.9389], ["Ca", 0.934, 0.0692, 0.6785], ["O", 0.8643, 0.2103, 0.5802], ["B", 0.2748, 0.1597, 0.8959], ["O", 0.7932, 0.138, 0.7491], ["B", 0.4632, 0.9003, 0.944], ["B", 0.001, 0.3455, 0.5891], ["O", 0.002, 0.3604, 0.6187], ["O", 0.0332, 0.5386, 0.9203], ["O", 0.0562, 0.5054, 0.7526], ["O", 0.3761, 0.0493, 0.8434]]}, "definitions": "The barrier for holes is the channel's valence edge less the insulator's, and that for electrons is the insulator's conduction edge less the channel's. By our own rule, the glass's valence edge passes over one filled level for every 20 anions, which in oxides usually puts it 0.2 to 0.7 eV under the highest, and with nitrogen can put it further. Its conduction edge passes over up to as many empty levels that are spread over fewer than ten atoms.", "run_times": ["r²SCAN and HSE06 on the channel's crystal (8 atoms): 8 s on 16 vCPUs (Intel Xeon).", "melt, quench and vibrations of the glass with PET-MAD, 6 runs (132 atoms): 2,603 to 2,771 s each on 4 vCPUs (AMD EPYC).", "r²SCAN relaxation of the glass in the DFT code, 6 runs (132 atoms): 469 to 1,040 s each on 16 vCPUs (Intel Xeon).", "levels of the glass in the DFT code, once with HSE06 and twice with dielectric-dependent PBE0, 6 runs (132 atoms): 248 to 482 s each on 16 vCPUs (AMD EPYC, Intel Xeon).", "melt and quench of the insulator on the channel with PET-MAD, 10 runs (300 atoms): 703 to 1,943 s each on 16 vCPUs (AMD EPYC, Intel Xeon).", "r²SCAN relaxation of the stack in the DFT code, 10 runs (396 atoms): 259 to 639 s each on 16 vCPUs (AMD EPYC, Intel Xeon)."]}